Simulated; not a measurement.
{"formula": "NiMn5O12", "space_group": "C2/m", "property": "effective masses", "method": {"name": "r²SCAN+U+rVV10 without spin–orbit coupling or phonons, as the bare bands' conductivity masses, averaged over each edge's carriers at 300 K", "program": "The DFT code and BoltzTraP2 26.3.1"}, "notes": ["The layers lie in the ab plane.", "A carrier's mass is the harmonic mean over directions.", "The distance to the next band is the least at one k-point, among the states within 0.1 eV of the edge.", "A density-of-states mass is that of one band with both spins which would hold as many carriers.", "The moments are held in their order, which a real crystal may have lost at 300 K. Another order, even of nearly the same energy, can halve or double a heavy mass.", "The calculated cell is nearly 3 copies of a smaller one. That folds the bands, so the next band can be the same one, brought from another wavevector.", "These masses can depend strongly on the U, and with the same U two codes differed by a quarter in one of our tests. Real carriers in such a crystal may hop as small polarons, which are left out.", "The remaining notes are on the crystal's structure and ground state.", "In our tests on oxides, the gap in r²SCAN with a U missed measured ones by 0.5 eV on average, and was about as often too wide as too narrow.", "r²SCAN+U+rVV10 can choose the wrong magnetic order, or give one to a crystal that really has none."], "caution": "Some of these results are doubtful; see the notes after them.", "structure": {"cell": {"a": 4.934, "b": 8.546, "c": 8.959, "beta": 100.58}, "sites": [["Ni", "2a", 0, 0, 0], ["Mn", "2d", 0, 0.5, 0.5], ["Mn", "4g", 0, 0.3333, 0], ["Mn", "4h", 0, 0.1666, 0.5], ["O", "4i", 0.1307, 0, 0.3921], ["O", "4i", 0.2929, 0, 0.8932], ["O", "8j", 0.1999, 0.1643, 0.1068], ["O", "8j", 0.1306, 0.3333, 0.3918]], "relaxed_in": "r²SCAN+U+rVV10 (U = 2.4 eV on Ni and 1.7 eV on Mn)", "starting_structure": "a calculated one from the Alexandria database"}, "values": {"electron_mass_mₑ": 3.1, "electron_masses_by_direction_mₑ": {"at 6° from a": 2.4, "along b": 2.8, "at 6° from the normal to the ab plane": 5.1}, "electron_mass_within_layers_mₑ": 2.6, "electron_density_of_states_mass_mₑ": 3.6, "effective_density_of_conduction_states_at_300_K_per_cm3": 1.7e+20, "distance_to_the_next_conduction_band_of_its_spin_eV": 0.01, "distance_to_the_conduction_bottom_of_the_other_spin_eV": 0.32, "hole_mass_mₑ": 4.0, "hole_masses_by_direction_mₑ": {"along a": 3.2, "along b": 3.2, "normal to the ab plane": 8.5}, "hole_mass_within_layers_mₑ": 3.2, "hole_density_of_states_mass_mₑ": 9.4, "effective_density_of_valence_states_at_300_K_per_cm3": 7.3e+20, "distance_to_the_next_valence_band_of_its_spin_eV": 0.01, "distance_to_the_valence_top_of_the_other_spin_eV": 0.2}, "ground_state": {"method": "r²SCAN+U+rVV10", "program": "dft", "energy_above_hull_meV_per_atom": 110, "magnetic_order": "ferromagnetic"}, "notes_on_the_results": {"notes": ["The gap of these bands, 1.64 eV, is well under HSE06's, 2.85, but HSE06 can overstate the gaps of such compounds, so either may be the nearer."], "on_the_method": {"known_error": "We have no test on magnets or on bands as narrow as its electrons' and holes', whose masses depend strongly on the functional and the U, and whose real carriers often hop as small polarons."}}, "run_times": {"this_property": ["r²SCAN+U+rVV10 single point with band energies, 6 runs (18 atoms, 256 k-points, spin-polarised): from 22 s (bands at 2 k-points) to 45 s (bands at 320 k-points) on 16 vCPUs (AMD EPYC), summing to 3.4 min.", "BoltzTraP2, band interpolation and Boltzmann transport (18 atoms, 10 bands, 611 irreducible k-points): 9 s on 4 vCPUs (AMD EPYC).", "Together these used 55 vCPU-minutes."]}}